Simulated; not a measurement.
{"formula": "KLi2BiCl6", "space_group": "R-3", "property": "effective masses", "method": {"name": "r²SCAN+rVV10 without spin–orbit coupling or phonons, as the bare bands' conductivity masses, averaged over each edge's carriers at 300 K", "program": "The DFT code and BoltzTraP2 26.3.1"}, "notes": ["A carrier's mass is the harmonic mean over directions.", "The distance to the next band is the least at one k-point, among the states within 0.1 eV of the edge.", "Spin–orbit coupling on its heavy atoms can change the masses markedly.", "Values are capped at 50 mₑ. A heavier mass is only rough, and the interpolation's noise can make it far too light.", "Coordinates of k are in the reciprocal axes of the conventional cell.", "The remaining notes are on the crystal's structure and ground state.", "Without spin–orbit coupling, the gap in r²SCAN+rVV10 of a compound of Pb, Bi or Po can be far wider than the real one, as it is in PbTe and Bi₂Te₃.", "With spin–orbit coupling a gap in r²SCAN+rVV10 is usually too narrow, so it needn't be nearer the real one than the gap without."], "caution": "Some of these results are doubtful; see the notes after them.", "values": {"electron_mass_mₑ": 1.3, "electron_masses_by_direction_mₑ": {"in the ab plane": 0.9, "along c": 11}, "electron_density_of_states_mass_mₑ": 1.7, "effective_density_of_conduction_states_at_300_K_per_cm3": 5.4e+19, "conduction_bottom_at": "zone-boundary point k = (0, 0, 1.5)", "distance_to_the_next_conduction_band_eV": 0.62, "hole_mass_mₑ": 4.1, "hole_masses_by_direction_mₑ": {"in the ab plane": 2.8, "along c": "over 50"}, "hole_density_of_states_mass_mₑ": 14, "effective_density_of_valence_states_at_300_K_per_cm3": 1.3e+21, "valence_top_at": "near k = (0.2, −0.03, 1.33)", "distance_to_the_next_valence_band_eV": 0.66}, "structure": {"cell": {"a": 6.572, "c": 22.239}, "sites": [["K", "3a", 0, 0, 0], ["Li", "6c", 0, 0, 0.1719], ["Bi", "3b", 0, 0, 0.5], ["Cl", "18f", -0.0007, 0.348, 0.5654]], "relaxed_in": "r²SCAN+rVV10", "starting_structure": "a calculated one from the Alexandria database"}, "ground_state": {"method": "r²SCAN+rVV10", "program": "dft", "energy_above_hull_meV_per_atom": 33, "magnetic_order": "none"}, "notes_on_the_results": {"notes": ["Holes, whose edge lies at a point near k = (0.2, −0.03, 1.33): 2.82 mₑ in the ab plane and 61 along c, with a harmonic mean of 4.13. Their density-of-states mass, with all bands and valleys, is 13.7 mₑ. At the edge's own wavevector, the next band lies 0.78 eV lower. Among the states within 0.1 eV of the edge, that vertical distance falls to about 0.66 eV."], "on_the_method": {"known_error": "We have no test on bands as narrow as its holes', whose masses depend strongly on the functional, and whose real carriers often hop as small polarons."}}, "run_times": {"this_property": ["r²SCAN+rVV10 single point with band energies, 2 runs (10 atoms, 36 k-points): 7 s (bands at 1 k-point) and 14 s (bands at 36 k-points) on 4 vCPUs (Intel Xeon).", "r²SCAN+rVV10 single point with band energies, 4 runs (10 atoms, 36 k-points): from 5 s (bands at 275 k-points) to 18 s (bands at 320 k-points) on 16 vCPUs, summing to 46 s.", "BoltzTraP2, band interpolation and Boltzmann transport (10 atoms, 2 bands, 545 irreducible k-points): 4 s on 4 vCPUs (Intel Xeon).", "Together these used 14 vCPU-minutes."]}}